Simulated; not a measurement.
{"formula": "BiRhSe", "space_group": "P2_13", "property": "electronic permittivity and Born charges", "method": {"name": "HSE06 perturbation theory, with the ions held, on the structure from r²SCAN", "program": "dft", "known_error": "In our tests of HSE06 on 19 crystals without moments, the electronic permittivity was typically 2% from the measured one, and at worst 35% too low."}, "notes": ["The structure's stability wasn't tested in HSE06.", "The values leave out spin–orbit coupling.", "The remaining notes are on the crystal's structure and ground state.", "Without spin–orbit coupling, the gap in r²SCAN of a compound of Pb, Bi or Po can be far wider than the real one, as it is in PbTe and Bi₂Te₃.", "With spin–orbit coupling a gap in r²SCAN is usually too narrow, so it needn't be nearer the real one than the gap without."], "caution": "Some of these results are doubtful; see the notes after them.", "values": {"electronic_permittivity": null, "refractive_index": null, "principal_refractive_indices": null, "birefringence": null, "reflectance_below_the_gap": null, "electronic_polarisability_Å3_per_formula_unit": null, "electronic_permittivity_tensor": null, "born_charges_e": null}, "structure": {"cell": {"a": 6.34}, "sites": [["Bi", "4a", 0.371, 0.371, 0.371], ["Rh", "4a", 0.0125, 0.0125, 0.0125], ["Se", "4a", 0.622, 0.622, 0.622]], "relaxed_in": "r²SCAN", "starting_structure": "a calculated one from the Materials Project"}, "ground_state": {"method": "r²SCAN", "program": "dft", "energy_above_hull_meV_per_atom": 0, "magnetic_order": "none"}, "notes_on_the_results": {"notes": ["The numbers that follow are only as calculated, and are too unsure to count as results. The response to a field didn't converge with the k-points of our usual mesh, and no finer one was run. The DFT code puts the error of ε∞ at 3.1.", "Electronic permittivity ε∞, with the ions held: 23.35. Well below the gap and above the vibrations, the mean gives a refractive index of 4.832.", "Born charges in e, as means over directions: Bi +3.79 (principal values +3.42, +3.42 and +4.55), Rh −3.34 (principal values −5.50, −2.26 and −2.26), Se −0.45 (principal values −0.85, −0.85 and +0.35).", "Where the gap without exact exchange is narrow or closed, as it is here, HSE06's electronic permittivity can be far off."]}, "run_times": {"this_property": ["HSE06 single point (12 atoms, 32 k-points): 25 s on 16 vCPUs (AMD EPYC).", "HSE06 DFPT permittivity and Born charges with their ground state (12 atoms, 32 k-points, 144-point k-mesh for the field's response in a reduced basis, 2×2×2 k-mesh for the exact exchange in that response): 33 min on 32 vCPUs (AMD EPYC).", "Together these used 18 vCPU-hours."]}}